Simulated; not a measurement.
{"material": "amorphous Si₈₂Al₁₁B₇ oxynitride with 10% N", "family": "silicate glasses and oxynitrides", "design": {"base": "Si", "second": "B", "second_percent": 7, "third": "Al", "third_percent": 11, "fourth": null, "fourth_percent": 0, "nitrogen": 10}, "nominal_atomic_percent": {"Al": 3.9, "B": 2.48, "N": 6.45, "O": 58.07, "Si": 29.09}, "method": "One cell of this glass, which learned potentials quenched from the melt and DFT then relaxed. One cell's values scatter about the glass's. Springs kept the hot anions from pairing. So fast a quench leaves more disorder than a real glass has, and the composition may really crystallise or unmix. VASP then calculated the cells in r²SCAN+rVV10 at one k-point, without spin. A cell counts as relaxed if no force is over 0.15 eV/Å. A learned potential proposes how the ions follow a strain or a field, and directions in which it slides are pinned. That can leave one cell's modulus a fifth too high. The moduli are Voigt's averages, an upper bound. Neighbours are counted within 1.32 times the cation's usual distance to its three nearest anions, and their means are over the cations. The mean bond length averages each kind of bond's median. The formation energy is from the elements' crystals and molecules, whose runs had their own cutoff and k-meshes, with no correction. The electrons' responses are plain r²SCAN's. The spectrum is of independent electrons on a finer mesh, with the empty bands raised by HSE06's shift. Tauc's line is fitted where α is 30,000 to 200,000 per cm, and no gap is given where it ends well below the cells' lowest transitions. The index is at 633 nm, from ε∞ in a finite field, with that spectrum's dispersion.", "check_against_measurements": {"summary": "Against measurements on dense films and bulk glasses of oxides and oxynitrides, this method's mean error, and its root-mean-square error in a change, were: density 1% low and 5% (45 cases); Young's modulus 18% low and 21% (29 cases); index 1% high and 3% (34 cases); dielectric constant κ 3% low and 37% (76 cases); Tauc gap 13% low and 23% (31 cases, and 1 with no value). Over amorphous materials of all sorts, they were 1% high and 2% for 50 bond lengths, and 1% high and 13% for 53 coordination numbers. No formation energy or thermal conductivity was compared.", "properties": {"density": {"bar": "met", "least_change_taken_as_resolved": "12%"}, "Young's modulus": {"bar": "missed, with an error in a change of 21% (23% among films), against a bar of 11% and 64% for predicting no change", "least_change_taken_as_resolved": "26%"}, "refractive index": {"bar": "missed, with an error in a change of 4.1% among films, against a bar of 3.5% and 19% for predicting no change", "least_change_taken_as_resolved": "7%"}, "dielectric constant κ": {"bar": "missed, with an error in a change of 37% (45% among films), against a bar of 15% and 90% for predicting no change", "least_change_taken_as_resolved": "57%"}, "Tauc gap": {"bar": "missed, with an error in a change of 23%, against a bar of 9% and 39% for predicting no change", "least_change_taken_as_resolved": "26%"}, "mean bond length": {"bar": "missed, with an error in a change of 2.7% among films, against a bar of 2% and 22% for predicting no change", "least_change_taken_as_resolved": "4%"}, "mean coordination number": {"bar": "missed, with an error in a change of 13% (15% among films), against a bar of 10% and 69% for predicting no change", "least_change_taken_as_resolved": "17%"}}}, "caution": "Some of these results are doubtful; see the notes after them.", "atoms_in_the_cell": {"Al": 4, "B": 2, "N": 6, "O": 58, "Si": 29}, "density_g_per_cm3": 2.269, "youngs_modulus_gpa": 71.934, "mean_coordination": 3.914, "mean_bond_length_angstrom": 1.641, "formation_energy_ev_per_atom": -2.71, "bulk_modulus_gpa": 45.151, "shear_modulus_gpa": 29.135, "failures": [], "structure_from_the_learned_potential": {"cubic_cell_side_angstrom": 11.265, "positions_angstrom": {"Al": [[10.922, 3.676, 9.628], [8.229, 9.03, 3.322], [9.199, 2.272, 0.019], [1.896, 7.621, 6.631]], "B": [[4.389, 5.938, 2.7], [10.143, 8.775, 9.061]], "N": [[6.098, 5.415, 10.481], [1.68, 1.792, 4.228], [1.398, 3.071, 9.486], [4.044, 2.161, 2.624], [6.062, 1.128, 4.87], [6.384, 9.349, 9.442]], "O": [[2.246, 7.177, 4.964], [1.751, 2.139, 6.985], [10.104, 3.54, 2.926], [4.595, 9.897, 7.321], [4.997, 10.96, 1.835], [6.787, 2.699, 2.782], [2.147, 9.355, 6.552], [4.009, 9.256, 4.725], [8.677, 5.333, 4.077], [4.371, 7.19, 6.193], [3.92, 10.053, 10.151], [6.619, 9.142, 2.833], [0.649, 5.119, 1.762], [10.744, 7.563, 9.317], [5.682, 5.932, 7.95], [6.748, 6.215, 5.54], [6.821, 11.066, 7.466], [8.595, 7.923, 4.533], [7.52, 2.135, 8.21], [2.279, 0.199, 2.171], [5.399, 3.139, 0.615], [10.98, 0.369, 3.093], [3.096, 0.96, 8.874], [6.648, 8.323, 6.97], [3.322, 0.381, 5.797], [5.549, 0.881, 9.564], [2.481, 4.207, 3.229], [3.63, 1.086, 0.134], [10.428, 3.624, 0.212], [0.844, 2.393, 1.759], [8.278, 0.526, 3.431], [5.044, 1.907, 7.258], [9.41, 9.778, 2.358], [8.287, 0.239, 9.78], [0.428, 6.222, 7.149], [10.654, 9.549, 8.016], [5.258, 8.624, 0.62], [7.815, 3.226, 11.066], [7.291, 10.2, 0.507], [9.447, 0.997, 1.094], [9.616, 0.634, 7.432], [0.979, 5.487, 9.854], [8.419, 2.738, 4.784], [2.057, 7.473, 8.371], [3.289, 6.192, 1.899], [9.173, 6.26, 6.505], [3.59, 4.956, 9.291], [10.2, 4.493, 8.27], [5.114, 4.766, 2.668], [3.877, 2.928, 5.188], [9.074, 9.099, 9.849], [0.51, 0.042, 6.102], [4.433, 7.434, 9.7], [4.683, 6.909, 3.603], [9.818, 2.199, 9.59], [0.609, 0.521, 8.703], [2.607, 4.248, 0.369], [10.493, 4.21, 5.578]], "Si": [[11.01, 11.067, 7.541], [4.054, 0.397, 10.015], [4.798, 1.671, 5.683], [7.327, 1.739, 4.029], [2.285, 4.401, 10.05], [0.738, 6.705, 8.776], [3.76, 0.733, 1.704], [1.708, 1.093, 5.763], [4.956, 5.909, 9.41], [9.509, 0.117, 2.431], [5.879, 6.896, 6.701], [4.972, 8.814, 10.302], [3.009, 2.811, 3.821], [7.766, 10.019, 10.226], [1.073, 1.125, 2.768], [6.204, 1.188, 8.104], [8.291, 6.484, 5.149], [3.779, 7.625, 4.722], [10.36, 5.221, 6.859], [6.137, 9.627, 7.768], [5.358, 3.201, 2.23], [2.267, 4.953, 1.789], [6.453, 3.98, 11.026], [8.826, 1.289, 8.661], [3.532, 9.984, 6.108], [6.033, 9.753, 1.49], [9.419, 3.923, 4.353], [11.13, 3.697, 1.701], [1.721, 1.715, 8.573]]}}, "structure_relaxed_by_dft": {"cubic_cell_side_angstrom": 11.27, "positions_angstrom": {"Al": [[10.935, 3.689, 9.64], [8.231, 9.028, 3.322], [9.211, 2.27, 0.013], [1.879, 7.61, 6.625]], "B": [[4.394, 5.946, 2.697], [10.143, 8.783, 9.069]], "N": [[6.104, 5.427, 10.505], [1.681, 1.79, 4.231], [1.406, 3.062, 9.501], [4.036, 2.169, 2.616], [6.063, 1.113, 4.877], [6.39, 9.359, 9.446]], "O": [[2.26, 7.168, 4.967], [1.754, 2.139, 6.987], [10.104, 3.526, 2.926], [4.595, 9.904, 7.328], [4.996, 10.977, 1.819], [6.782, 2.7, 2.79], [2.142, 9.348, 6.558], [4.012, 9.262, 4.734], [8.686, 5.331, 4.074], [4.388, 7.191, 6.197], [3.928, 10.059, 10.163], [6.624, 9.159, 2.836], [0.643, 5.124, 1.776], [10.754, 7.57, 9.313], [5.687, 5.927, 7.964], [6.757, 6.197, 5.553], [6.823, 11.072, 7.47], [8.586, 7.925, 4.538], [7.518, 2.144, 8.213], [2.278, 0.197, 2.171], [5.414, 3.137, 0.612], [10.979, 0.373, 3.092], [3.091, 0.937, 8.865], [6.649, 8.323, 6.977], [3.324, 0.38, 5.804], [5.549, 0.889, 9.572], [2.483, 4.214, 3.241], [3.618, 1.096, 0.125], [10.444, 3.619, 0.211], [0.853, 2.399, 1.765], [8.283, 0.545, 3.424], [5.042, 1.907, 7.26], [9.406, 9.784, 2.363], [8.295, 0.247, 9.781], [0.429, 6.239, 7.139], [10.641, 9.564, 8.023], [5.273, 8.629, 0.622], [7.833, 3.237, 11.082], [7.293, 10.222, 0.507], [9.455, 0.987, 1.08], [9.614, 0.647, 7.424], [0.979, 5.48, 9.851], [8.415, 2.74, 4.793], [2.07, 7.462, 8.367], [3.284, 6.199, 1.904], [9.181, 6.256, 6.503], [3.603, 4.951, 9.309], [10.231, 4.498, 8.27], [5.112, 4.769, 2.659], [3.882, 2.929, 5.19], [9.082, 9.11, 9.867], [0.512, 0.038, 6.105], [4.438, 7.44, 9.706], [4.69, 6.917, 3.601], [9.821, 2.214, 9.588], [0.595, 0.531, 8.705], [2.595, 4.253, 0.377], [10.504, 4.208, 5.575]], "Si": [[11.007, 11.077, 7.54], [4.052, 0.398, 10.017], [4.798, 1.667, 5.685], [7.322, 1.74, 4.037], [2.291, 4.395, 10.057], [0.742, 6.707, 8.78], [3.754, 0.742, 1.697], [1.708, 1.093, 5.765], [4.961, 5.913, 9.425], [9.507, 0.121, 2.43], [5.89, 6.888, 6.712], [4.981, 8.819, 10.309], [3.008, 2.814, 3.826], [7.772, 10.03, 10.232], [1.07, 1.123, 2.771], [6.204, 1.191, 8.108], [8.295, 6.479, 5.149], [3.793, 7.627, 4.73], [10.373, 5.223, 6.855], [6.138, 9.63, 7.772], [5.356, 3.202, 2.23], [2.261, 4.959, 1.799], [6.468, 3.986, 11.031], [8.829, 1.301, 8.661], [3.528, 9.984, 6.118], [6.036, 9.771, 1.491], [9.423, 3.916, 4.355], [11.136, 3.697, 1.705], [1.723, 1.712, 8.578]]}}, "notes_on_the_results": {"known_limit": "Over the 6 cells of amorphous Si₈₂Al₁₁B₇ oxynitride with 10% N, 2 of the 15 B atoms have only two neighbours. The learned potential's fast quench often leaves such atoms, so boron's coordination here, and the properties that depend on it, needn't be a real glass's."}, "run_times": ["melt and quench on the learned potential PET-MAD-S 1.6 (with VASP's single points, to correct its pressure), 6 runs (99 to 104 atoms): 4,128 to 4,385 s each on 4 vCPUs (AMD EPYC).", "r²SCAN+rVV10 relaxation in VASP, 6 runs (99 to 104 atoms): 273 to 668 s each on 16 vCPUs (AMD EPYC, Intel Xeon).", "r²SCAN response to a field in VASP, 4 runs (99 to 101 atoms): 1,029 to 1,500 s each on 16 vCPUs (AMD EPYC, Intel Xeon).", "r²SCAN response to a field in VASP (again, by damped steps, as the Born charges had missed their sum rule), 3 runs (99 to 101 atoms): 724 to 1,250 s each on 16 vCPUs (AMD EPYC).", "r²SCAN+rVV10 force constants in VASP, 4 runs (99 to 101 atoms): 264 to 711 s each on 16 vCPUs (AMD EPYC, Intel Xeon).", "r²SCAN+rVV10 elastic constants in VASP, 6 runs (99 to 104 atoms): 718 to 1,244 s each on 16 vCPUs (AMD EPYC, Intel Xeon).", "HSE06 levels in VASP, 4 runs (99 to 101 atoms): 86 to 161 s each on 16 vCPUs (AMD EPYC).", "r²SCAN optical spectrum in VASP, 4 runs (99 to 101 atoms): 448 to 598 s each on 16 vCPUs (AMD EPYC, Intel Xeon)."]}